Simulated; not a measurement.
{"material": "In₂Se₃-oct on PtTe₂", "family": "stacked monolayers of unlike semiconductors", "design": {"first": "PtTe2", "second": "In2Se3-oct"}, "what": "The band offsets of one monolayer on another. The barrier for an electron is the second sheet's conduction edge less the first's, and for a hole the first's valence edge less the second's. Where a sheet's two faces are of different elements, the one named last faces the other sheet. A polar sheet's free structure may be given either way up. No sheet's stability was tested. Structures are Cartesian, in Å.", "method": "Each free sheet is relaxed in r²SCAN+rVV10 within its structure type, after a rough relaxation in PBEsol. Its band edges against the vacuum are HSE06's, with r²SCAN's shift by spin–orbit coupling. A slightly strained common cell, relaxed in r²SCAN+rVV10, adds the dipole that joining makes. It stands for a twisted or incommensurate stack, on which the spacing and binding depend. The sheets' mixing of states and screening of each other are left out, as are excitons, and an alloy is one ordered cell. All is in VASP, without spin polarisation.", "check_against_measurements": {"summary": "No barrier for electrons was scored against a measurement in this family. Five between dichalcogenides of Mo, W or Pt were missed by 0.07 eV on average (Baranowski 2017, Li 2021, Catanzaro 2023, Zhao 2024, Zhang 2025). The one that was found for another sheet, from MoS₂ into BN, is converted from two measurements for holes that disagree (Xing 2020, Huberich 2026), and the calculation is 1.3 eV under their mean. The barrier for holes failed its check, mostly through doubtful measurements that it missed by up to 2.8 eV, as from WSe₂ into SnS₂ (Zribi 2019). It was 0.4 to 0.5 eV too small into BN from three dichalcogenides (Ulstrup 2019, Sushko 2020, Magorrian 2022), and 0.4 too large from MoSe₂ into PbI₂ (Xiao 2020). From WS₂ into GaS it is 0.97 eV, against 0.58 for stoichiometric GaS and 0.92 for a sulphur-poor film (Lu 2021). The least change below is a guess from those misses. No binding energy was checked.", "properties": {"barrier for electrons": {"bar": "unchecked", "least_change_taken_as_resolved": "0.6 eV"}}, "failed": {"barrier for holes": "an error in a change of 1.12 eV, against a bar of 0.35 and 1.07 for predicting no change, mostly through three doubtful measurements among nine"}}, "caution": "Some of these results are doubtful; see the notes after them.", "first": {"name": "PtTe2", "formula": "PtTe2", "structure_type": "octahedra, like CdI₂", "edges_against_the_facing_vacuum_eV": {"r2SCAN": {"valence": -4.886, "conduction": -4.085}, "HSE06": {"valence": -4.987, "conduction": -3.945}, "HSE06_with_spin_orbit_shift": {"valence": -4.587, "conduction": -3.94}}, "edges_in_this_cell's_zone": ["Γ", "0.79 Å⁻¹ from Γ"], "gap_eV": 0.646, "least_direct_gap_eV": 1.376, "vacuum_rise_from_far_to_facing_side_eV": 0.0, "before_relaxing": {"symbols": ["Te", "Pt", "Te"], "cell": [[3.9182, 0.0, 0.0], [-1.9591, 3.393261, 0.0], [0.0, 0.0, 17.092035]], "positions": [[0.0, 2.262174, 7.0], [0.0, 0.0, 8.546017], [1.9591, 1.131087, 10.092035]]}, "relaxed": {"symbols": ["Te", "Pt", "Te"], "cell": [[3.96068, 0.0, 0.0], [-1.98034, 3.43005, 0.0], [0.0, 0.0, 16.809308]], "positions": [[-0.0, 2.2867, 7.0], [-0.0, 0.0, 8.404654], [1.98034, 1.14335, 9.809308]]}}, "second": {"name": "In2Se3-oct", "formula": "In2Se3", "structure_type": "the polar α form, whose octahedral In is nearer the other sheet for oct, and whose tetrahedral In for tet", "edges_against_the_facing_vacuum_eV": {"r2SCAN": {"valence": -6.705, "conduction": -5.499}, "HSE06": {"valence": -6.989, "conduction": -5.432}, "HSE06_with_spin_orbit_shift": {"valence": -6.934, "conduction": -5.43}}, "edges_in_this_cell's_zone": ["Γ", "Γ"], "gap_eV": 1.504, "least_direct_gap_eV": 1.504, "vacuum_rise_from_far_to_facing_side_eV": 1.433, "before_relaxing": {"symbols": ["Se", "In", "Se", "In", "Se"], "cell": [[4.0348, 0.0, 0.0], [-2.0174, 3.494239, 0.0], [0.0, 0.0, 20.217328]], "positions": [[0.0, 0.0, 7.0], [0.0, 2.329493, 8.199109], [0.0, 2.329493, 10.819109], [2.0174, 1.164746, 12.018218], [0.0, 0.0, 13.217328]]}, "relaxed": {"symbols": ["Se", "In", "Se", "In", "Se"], "cell": [[4.032916, 0.0, 0.0], [-2.016458, 3.492607, 0.0], [0.0, 0.0, 20.744168]], "positions": [[0.0, 0.0, 7.0], [-0.0, 2.328405, 8.237844], [-0.0, 2.328405, 10.748834], [2.016458, 1.164202, 12.42927], [0.0, 0.0, 13.744168]]}}, "alignment": "type III, with the conduction edge of In₂Se₃-oct 0.45 eV below the valence edge of PtTe₂", "barriers_from_first_into_second_eV": {"electron": -1.099, "hole": 1.957}, "stack": {"principal_strains": [[0.0092, 0.0092], [-0.0089, -0.0089]], "spacing_A": 3.519, "rigid_binding_meV_per_A2": 15.03, "rise_of_second_sheet_by_the_dipole_eV": 0.39, "before_relaxing": {"symbols": ["Te", "Pt", "Te", "Te", "Pt", "Te", "Te", "Pt", "Te", "Te", "Pt", "Te", "Te", "Pt", "Te", "Te", "Pt", "Te", "Te", "Pt", "Te", "Se", "In", "Se", "In", "Se", "Se", "In", "Se", "In", "Se", "Se", "In", "Se", "In", "Se", "Se", "In", "Se", "In", "Se", "Se", "In", "Se", "In", "Se", "Se", "In", "Se", "In", "Se", "Se", "In", "Se", "In", "Se"], "cell": [[10.574966, 0.0, 0.0], [5.287484, 9.158188, 0.0], [0.0, 0.0, 26.982476]], "positions": [[10.574966, 6.105459, 7.0], [12.841031, 6.541563, 8.404654], [11.330321, 8.285979, 9.809308], [7.553547, 3.488833, 7.0], [9.819612, 3.924938, 8.404654], [8.308902, 5.669354, 9.809308], [4.532128, 0.872208, 7.0], [6.798193, 1.308313, 8.404654], [5.287483, 3.052729, 9.809308], [6.798193, 7.413771, 7.0], [9.064257, 7.849875, 8.404654], [2.266064, 0.436104, 9.809308], [3.776774, 4.797146, 7.0], [6.042838, 5.23325, 8.404654], [4.532129, 6.977667, 9.809308], [11.330321, 2.180521, 7.0], [3.021419, 2.616625, 8.404654], [12.085676, 4.361042, 9.809308], [13.596386, 8.722084, 7.0], [0.0, 0.0, 8.404654], [9.064257, 1.744417, 9.809308], [12.395676, 8.019875, 19.982476], [13.151031, 5.839354, 18.744632], [13.151031, 5.839354, 16.233642], [10.884966, 6.275459, 14.553206], [12.395676, 8.019875, 13.238308], [8.618902, 6.711563, 19.982476], [9.374257, 4.531041, 18.744632], [9.374257, 4.531041, 16.233642], [7.108193, 4.967146, 14.553206], [8.618902, 6.711563, 13.238308], [11.640321, 4.094938, 19.982476], [1.82071, 1.914416, 18.744632], [1.82071, 1.914416, 16.233642], [10.129611, 2.350521, 14.553206], [11.640321, 4.094938, 13.238308], [4.842129, 5.40325, 19.982476], [5.597483, 3.222729, 18.744632], [5.597483, 3.222729, 16.233642], [3.331419, 3.658834, 14.553206], [4.842129, 5.40325, 13.238308], [7.863547, 2.786625, 19.982476], [8.618902, 0.606104, 18.744632], [8.618902, 0.606104, 16.233642], [6.352838, 1.042209, 14.553206], [7.863547, 2.786625, 13.238308], [4.086774, 1.478313, 19.982476], [10.129612, 8.455979, 18.744632], [10.129612, 8.455979, 16.233642], [7.863548, 8.892084, 14.553206], [4.086774, 1.478313, 13.238308], [0.31, 0.17, 19.982476], [6.352838, 7.147667, 18.744632], [6.352838, 7.147667, 16.233642], [14.66174, 7.583771, 14.553206], [0.31, 0.17, 13.238308]]}, "relaxed": {"symbols": ["Te", "Pt", "Te", "Te", "Pt", "Te", "Te", "Pt", "Te", "Te", "Pt", "Te", "Te", "Pt", "Te", "Te", "Pt", "Te", "Te", "Pt", "Te", "Se", "In", "Se", "In", "Se", "Se", "In", "Se", "In", "Se", "Se", "In", "Se", "In", "Se", "Se", "In", "Se", "In", "Se", "Se", "In", "Se", "In", "Se", "Se", "In", "Se", "In", "Se", "Se", "In", "Se", "In", "Se"], "cell": [[10.574966, 0.0, 0.0], [5.287484, 9.158188, 0.0], [0.0, 0.0, 27.092393]], "positions": [[10.573562, 6.10526, 7.006035], [12.84201, 6.547303, 8.388825], [11.317006, 8.287739, 9.773785], [7.549845, 3.4901, 7.012116], [9.820346, 3.922025, 8.390583], [8.302807, 5.659042, 9.772735], [4.535966, 0.867818, 7.011288], [6.79935, 1.310556, 8.399371], [5.289042, 3.056873, 9.792539], [6.793376, 7.411153, 7.0], [9.059604, 7.847385, 8.391621], [2.264154, 0.430667, 9.788387], [3.774138, 4.796788, 7.007969], [6.03829, 5.233845, 8.394885], [4.531624, 6.990605, 9.784774], [11.336029, 2.177762, 7.003406], [3.025425, 2.61364, 8.394258], [12.095019, 4.366019, 9.757203], [13.599254, 8.73084, 7.005006], [0.002492, 0.000385, 8.390315], [9.07554, 1.736494, 9.785226], [12.396088, 8.018556, 20.090384], [13.150706, 5.835906, 18.833366], [13.152985, 5.84, 16.320593], [10.88675, 6.282158, 14.647916], [12.40986, 8.017174, 13.304934], [8.617408, 6.712166, 20.089673], [9.371556, 4.528666, 18.833729], [9.37382, 4.531323, 16.321456], [7.10934, 4.969701, 14.636187], [8.623402, 6.725627, 13.305623], [11.638241, 4.092487, 20.089112], [1.820888, 1.910476, 18.833451], [1.822524, 1.914951, 16.319846], [10.121187, 2.343831, 14.639982], [11.630585, 4.090498, 13.322742], [4.842199, 5.401493, 20.090797], [5.596228, 3.219052, 18.835607], [5.599481, 3.22299, 16.322972], [3.339371, 3.657979, 14.640198], [4.84277, 5.395866, 13.290797], [7.861581, 2.785337, 20.092157], [8.61764, 0.60522, 18.83392], [8.618131, 0.60737, 16.319945], [6.352338, 1.046818, 14.63457], [7.856265, 2.794046, 13.290653], [4.085533, 1.477163, 20.092393], [10.130158, 8.454723, 18.834151], [10.130819, 8.458677, 16.321202], [7.861707, 8.90188, 14.632899], [4.087504, 1.477095, 13.286278], [0.308192, 0.16797, 20.089196], [6.351369, 7.144356, 18.832597], [6.353749, 7.148158, 16.317486], [14.669831, 7.583641, 14.634751], [0.306097, 0.169959, 13.284748]]}}, "notes_on_the_results": {"warnings": ["Whatever its alignment is said to be, the junction has next to no gap, by HSE06's or r²SCAN's edges or at the k-points of the strained stack. Electrons can then cross between the sheets, which the stack's coarse k-mesh counts badly, so the dipole, the barriers and the type of alignment are unreliable."]}, "run_times": ["r²SCAN+rVV10 relaxation of a free sheet in VASP, on 8×8 k-points, 2 runs (3 to 5 atoms): 242 to 721 s each on 16 vCPUs (AMD EPYC).", "r²SCAN and HSE06 bands of a free sheet in VASP, on 12×12 k-points, 2 runs (3 to 5 atoms): 158 to 525 s each on 16 vCPUs (Intel Xeon).", "r²SCAN bands of a free sheet with spin–orbit coupling in VASP, on 24×24 k-points, 2 runs (3 to 5 atoms): 163 to 746 s each on 16 vCPUs (AMD EPYC, Intel Xeon).", "r²SCAN+rVV10 search for the stack's spacing in VASP, on 2×2 k-points (56 atoms): 1,919 s on 60 vCPUs (Intel Xeon).", "r²SCAN+rVV10 relaxation of the stack in VASP, on 2×2 k-points (56 atoms): 978 s on 60 vCPUs (Intel Xeon).", "r²SCAN+rVV10 energy and dipole of the stack in VASP, on 2×2 k-points (56 atoms): 2,169 s on 60 vCPUs (AMD EPYC).", "r²SCAN+rVV10 energy and dipole of the stack's lower sheet in VASP, on 2×2 k-points (21 atoms): 122 s on 60 vCPUs (Intel Xeon).", "r²SCAN+rVV10 energy and dipole of the stack's upper sheet in VASP, on 2×2 k-points (35 atoms): 239 s on 60 vCPUs (Intel Xeon)."]}